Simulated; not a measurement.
{"formula": "BaAg5In", "space_group": "I-4m2", "property": "plasma frequency and Fermi velocity", "method": {"name": "r²SCAN", "program": "The DFT code and BoltzTraP2 26.3.1", "known_error": "In our tests on 28 metals, its plasma frequencies missed the measured ones by 13% in the median and were mostly too high, most of all in the magnets Fe and FeSn, at 1.7 and 2.6 times the measured."}, "notes": ["BoltzTraP2 interpolated the bands from 876 irreducible k-points. The sums over the Fermi surface are at 300 K, without spin–orbit coupling. The plasma frequency is Drude's, unscreened. All electrons are taken to have one mean free path λ, which isn't calculated. Correlations that make electrons heavier are left out."], "structure": {"cell": {"a": 7.36, "c": 5.665}, "sites": [["Ba", "2a", 0, 0, 0], ["Ag", "2c", 0, 0.5, 0.25], ["Ag", "8g", 0.3094, 0.3094, 0], ["In", "2d", 0, 0.5, 0.75]], "relaxed_in": "r²SCAN", "starting_structure": "a calculated one, made by putting other elements into a structure from the Materials Project or the Crystallography Open Database and relaxing it with the learned potential PET-OMat"}, "values": {"plasma_frequency_eV": 4.12, "rms_fermi_velocity_1e5_m_per_s": 6.83, "resistivity_times_mean_free_path_1e-16_ohm_m2": 21.6, "lowest_plasma_frequency_eV": 4.12, "highest_plasma_frequency_eV": 4.13, "resistivity_times_mean_free_path_along_best_axis_1e-16_ohm_m2": 21.4, "resistivity_times_mean_free_path_along_worst_axis_1e-16_ohm_m2": 21.7}, "ground_state": {"method": "r²SCAN", "program": "dft", "energy_above_hull_meV_per_atom": 27, "magnetic_order": "none"}, "notes_on_the_results": {"notes": ["The plasma frequency is 4.12 eV in the ab plane and 4.13 along c, with a root mean square of 4.12. On their own k-mesh, these sums have 0.30 states per eV and atom at the Fermi level.", "The resistivity times λ is 21.7 × 10⁻¹⁶ Ω m² in the ab plane and 21.4 along c, with a harmonic mean of 21.6.", "The remaining notes are on the crystal's structure and ground state.", "Another structure of this formula, one from Alexandria in space group Pnma, lies 27 meV per atom below the crystal."]}, "run_times": {"this_property": ["r²SCAN single point with band energies, 2 runs (7 atoms, 7×7×7 k-mesh): 21 s (bands at 59 k-points) and 34 s (bands at 138 k-points) on 4 vCPUs (AMD EPYC).", "r²SCAN single point with band energies, 5 runs (7 atoms, 7×7×7 k-mesh): from 14 s (bands at 349 k-points) to 80 s (bands at 320 k-points) on 16 vCPUs, summing to 2.8 min.", "BoltzTraP2, band interpolation and Boltzmann transport, 4 runs (7 atoms, 4 bands): from 9 s (349 irreducible k-points) to 12 s (876 irreducible k-points) on 4 vCPUs (AMD EPYC), summing to 44 s.", "Together these used 51 vCPU-minutes."]}}